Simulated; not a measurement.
{"formula": "Rb2Hg(CO3)2", "space_group": "C2/m", "property": "spin–orbit splittings at the band edges", "method": {"name": "r²SCAN with spin–orbit coupling", "program": "dft", "known_error": "In our tests on 11 semiconductors with no atom heavier than tellurium, r²SCAN's split-off energies were typically 5% under the measured ones (in Carrier and Wei, arXiv:cond-mat/0403409), while its gaps are usually too narrow, and its spin splittings have had only one test against measurement (Sakano et al., arXiv:1205.3005)."}, "notes": ["The bands, and so the gap, were made self-consistent with spin–orbit coupling, with no atom moved.", "The crystal has an inversion, which with time reversal keeps every level twofold, so no band's spins are split.", "Coordinates of k are in the reciprocal axes of the conventional cell.", "The remaining notes are on the crystal's structure and ground state.", "The gap in r²SCAN is typically 20 to 30% too narrow, by our tests."], "values": {"r²SCAN_gap_without_the_coupling_eV": 1.43, "r²SCAN_gap_with_the_coupling_eV": 1.42, "valence_top_at": "zone-boundary point k = (1, 0, 0)", "conduction_bottom_at": "Γ", "valence_spin_splitting_meV": 0, "valence_spin_splitting_coefficient_α_eV_Å": 0, "conduction_spin_splitting_meV": 0, "conduction_spin_splitting_coefficient_α_eV_Å": 0}, "structure": {"cell": {"a": 11.205, "b": 5.174, "c": 6.758, "beta": 113.81}, "sites": [["Rb", "4i", 0.1874, 0, 0.6854], ["Hg", "2a", 0, 0, 0], ["C", "4i", 0.4922, 0, 0.223], ["O", "4i", 0.3703, 0, 0.123], ["O", "8j", 0.0596, 0.2852, 0.2792]], "relaxed_in": "r²SCAN", "starting_structure": "a calculated one from the Alexandria database"}, "ground_state": {"method": "r²SCAN", "program": "dft", "energy_above_hull_meV_per_atom": 15, "magnetic_order": "none"}, "notes_on_the_results": {"notes": ["Without the coupling, neither edge is a threefold level that lies clear of the other bands, so no split-off energy is given."]}, "run_times": {"this_property": ["r²SCAN+SOC single point with band energies (11 atoms, 60 k-points, with a search for the band edges over many further k-points): 15 s on 16 vCPUs (Intel Xeon)."]}}